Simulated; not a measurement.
{"formula": "PrSbO4", "space_group": "P2_1/c", "property": "band gap under pressure", "method": {"name": "r²SCAN, from cells of slightly less and more volume with the shape and atoms relaxed, at 0 K", "program": "our DFT code", "known_error": "In our tests of r²SCAN on nine mostly stiff crystals without moments, the gap's dE/d ln V was on average 1.0 eV from the measured one and its dE/dP 7 meV per GPa, though a soft crystal's error per GPa can be many times that; none of those tests used our PAW files with 4f in the core."}, "notes": ["With 4f held in the core, the band edges are those of the other electrons, and the real crystal may have a 4f level between them.", "The slopes leave out spin–orbit coupling, which can change them.", "The remaining notes are on the crystal's structure and ground state.", "Pr is calculated as trivalent, with its 4f electrons held in the core, so their moment and levels are left out. Its PAW file is pslibrary's, regenerated with an added f projector that was set by agreement with VASP.", "Pr's filled 4f level can really lie above the anions' bands, and narrow the gap greatly.", "The gap in r²SCAN is usually too narrow, unless a real 4f level lies inside it.", "The ground state's values with spin–orbit coupling are our DFT code's without it, plus the changes that VASP finds in r²SCAN, since our DFT code can't add it with our PAW files that hold 4f electrons in the core."], "structure": {"cell": {"a": 5.361, "b": 5.067, "c": 13.429, "beta": 108.49}, "sites": [["Pr", "4e", 0.152, 0.1868, 0.1629], ["Sb", "4e", 0.4158, 0.2479, 0.4296], ["O", "4e", 0.0804, 0.1246, 0.3338], ["O", "4e", 0.2544, 0.5633, 0.476], ["O", "4e", 0.3655, 0.0728, 0.558], ["O", "4e", 0.4838, 0.0995, 0.8097]], "relaxed_in": "r²SCAN", "starting_structure": "a calculated one from the Materials Project"}, "values": {"gap_slope_with_pressure_meV_per_GPa": 40.3, "gap_slope_with_log_volume_eV": -3.04, "least_direct_gap_slope_with_log_volume_eV": -2.84, "hydrostatic_bulk_modulus_GPa": 75.4}, "ground_state": {"method": "r²SCAN", "program": "our DFT code", "energy_above_hull_meV_per_atom": 8, "band_gap_eV": 3.91, "band_gap_with_spin_orbit_eV": 3.9, "magnetic_order_without_4f_moments": "none"}, "notes_on_the_results": {"notes": ["With 2% less and more volume (steps of 0.02 in ln V), and the shape and atoms relaxed, the pressure changes by +1.66 and −1.36 GPa, which is a bulk modulus of 75.4 GPa. Each 1% of volume changes a by 0.35%, b by 0.41% and c by 0.47%, and the angles too.", "The r²SCAN gap changes by +62 meV when squeezed and by −59 meV when stretched, so dE/d ln V is −3.04 eV and dE/dP is 40.3 meV per GPa.", "The least direct gap changes by +58 meV when squeezed and by −56 meV when stretched, so its dE/d ln V is −2.84 eV and its dE/dP is 37.6 meV per GPa.", "The remaining notes are on the crystal's structure and ground state.", "The crystal lies 8 meV per atom above another structure of this formula, one from the Materials Project in space group P2_1/c too but with its atoms arranged differently."]}, "run_times": {"this_property": ["Our DFT code, r²SCAN relaxation in a fixed cell, 9 runs (24 atoms, 120 k-points): from 20 s to 40 s (both of those: 5 steps) on 16 vCPUs (AMD EPYC), summing to 4.1 min.", "Our DFT code, r²SCAN single point with band energies, 3 runs (24 atoms, 32 k-points): from 8 s (bands at 41 k-points) to 10 s (bands at 40 k-points) on 16 vCPUs (AMD EPYC), summing to 27 s.", "Together these used 73 vCPU-minutes."]}}